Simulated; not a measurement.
{"formula": "Pd5AgBi", "space_group": "P4/mmm", "property": "electric field gradients and quadrupole couplings", "method": {"name": "r²SCAN", "program": "our DFT code", "known_error": "In our tests on 74 crystals, 83 quadrupole couplings of various elements lay typically 10% from the measured ones, and within 25% four times in five, though small ones can be far off."}, "notes": ["The gradients are for atoms at rest. Vzz is the tensor's principal value of largest size. A coupling is the size of eQVzz/h, for the isotope's tabulated quadrupole moment Q (Stone, IAEA, INDC(NDS)-0833, 2021, and for Bi arXiv:2503.19488). A site's number counts its element's sites in the structure's order. The gradients are calculated with harder PAW data than usual, which can change the gradients at elements other than Bi by about a tenth.", "Spin–orbit coupling is left out, which can move the gradients at and beside Bi. In our tests it moved some heavy elements' by next to nothing, and Bi's in Bi₂Se₃ by over half."], "caution": "Some of these results are doubtful; see the notes after them.", "structure": {"cell": {"a": 3.979, "c": 7.783}, "sites": [["Pd", "1a", 0, 0, 0], ["Pd", "4i", 0, 0.5, 0.2559], ["Ag", "1c", 0.5, 0.5, 0], ["Bi", "1b", 0, 0, 0.5]], "relaxed_in": "r²SCAN", "starting_structure": "a calculated one from the Alexandria database"}, "values": {"sites": {"Pd1": {"Vzz_1e21_V_per_m2": -2.47, "asymmetry": 0.0, "isotope": "105Pd", "quadrupole_coupling_size_MHz": 39.4, "highest_NQR_line_MHz": 11.8}, "Pd2": {"Vzz_1e21_V_per_m2": 4.05, "asymmetry": 0.55, "isotope": "105Pd", "quadrupole_coupling_size_MHz": 64.7, "highest_NQR_line_MHz": 18.4}, "Ag": {"Vzz_1e21_V_per_m2": 0.13, "asymmetry": 0.0}, "Bi": {"Vzz_1e21_V_per_m2": -26.9, "asymmetry": 0.0, "Vzz_axis": "along c", "isotope": "209Bi", "quadrupole_coupling_size_MHz": 275, "highest_NQR_line_MHz": 45.8}}}, "ground_state": {"method": "r²SCAN", "program": "our DFT code", "energy_above_hull_meV_per_atom": 62, "magnetic_order": "none"}, "notes_on_the_results": {"notes": ["By Löwdin's projections, Bi's p orbital along the axis of Vzz holds 1.09 electrons, and the two across it 0.99 each on average. These counts move charge from anions to cations, so they compare only between sites with like neighbours, and to about 0.03 electron. In our tests an imbalance of under 0.2 electron followed the gradient poorly.", "The gradient at Pd1 and Pd2 is what is left of large parts that cancel. In our repeats of gradients over 0.3 × 10²¹ V/m² that passed our other checks, our DFT code's and VASP's sizes differed by over a quarter at 3 of 36 sites of Pd and 12 of 55 of Pt.", "At Pd1, Pd2 and Ag, a coarser mesh of k-points may change the gradient by up to a quarter, or by 0.04 × 10²¹ V/m² where it is small."]}, "run_times": {"this_property": ["Our DFT code, r²SCAN single point with electric field gradients (7 atoms, 3,150 k-points, 800 eV cutoff): 51 s on 16 vCPUs (Intel Xeon).", "Our DFT code, r²SCAN single point with electric field gradients (7 atoms, 1,536 k-points, 800 eV cutoff): 52 s on 4 vCPUs (AMD EPYC).", "Our DFT code, r²SCAN single point (7 atoms, 810 k-points): 20 s on 4 vCPUs (AMD EPYC).", "Together these used 18 vCPU-minutes."]}}